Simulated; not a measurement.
{"formula": "AgHfO(AsO4)", "space_group": "C2/c", "property": "spin–orbit splittings at the band edges", "method": {"name": "r²SCAN with spin–orbit coupling", "program": "dft", "known_error": "In our tests on 11 semiconductors with no atom heavier than tellurium, r²SCAN's split-off energies were typically 5% under the measured ones (in Carrier and Wei, arXiv:cond-mat/0403409), while its gaps are usually too narrow, and its spin splittings have had only one test against measurement (Sakano et al., arXiv:1205.3005)."}, "notes": ["The bands, and so the gap, were made self-consistent with spin–orbit coupling, with no atom moved.", "The crystal has an inversion, which with time reversal keeps every level twofold, so no band's spins are split.", "The remaining notes are on the crystal's structure and ground state.", "r²SCAN puts Cu's and Ag's filled d levels too high, so such a compound's gap is typically 0.8 to 1.5 eV too narrow, and can close."], "structure": {"cell": {"a": 7.156, "b": 8.985, "c": 7.628, "beta": 115.67}, "sites": [["Ag", "4e", 0, 0.3226, 0.25], ["Hf", "4a", 0, 0, 0], ["As", "4e", 0, 0.6762, 0.25], ["O", "4e", 0, 0.0709, 0.25], ["O", "8f", 0.0878, 0.2169, 0.6196], ["O", "8f", 0.1858, 0.4387, 0.9025]], "relaxed_in": "r²SCAN", "starting_structure": "a calculated one from the Alexandria database"}, "values": {"r²SCAN_gap_without_the_coupling_eV": 2.48, "r²SCAN_gap_with_the_coupling_eV": 2.43, "valence_top_at": "Γ", "conduction_bottom_at": "Γ", "valence_spin_splitting_meV": 0, "valence_spin_splitting_coefficient_α_eV_Å": 0, "conduction_spin_splitting_meV": 0, "conduction_spin_splitting_coefficient_α_eV_Å": 0}, "ground_state": {"method": "r²SCAN", "program": "dft", "energy_above_hull_meV_per_atom": 22, "magnetic_order": "none"}, "notes_on_the_results": {"notes": ["Without the coupling, neither edge is a threefold level that lies clear of the other bands, so no split-off energy is given."]}, "run_times": {"this_property": ["r²SCAN+SOC single point with band energies (16 atoms, 45 k-points, with a search for the band edges over many further k-points): 19 s on 16 vCPUs (AMD EPYC)."]}}